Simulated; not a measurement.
{"title": "Mo dissolved in hexagonal NbN", "series": ["Guests in hexagonal NbN, between the sites", "Guests in hexagonal NbN, on the Nb site", "Mo in conducting nitrides, between the sites", "Mo in conducting nitrides, on a metal's site"], "method": "Plane-wave PAW DFT in our DFT code, in a neutral periodic cell of the ideal crystal, of fixed size, at 0 K, with no zero-point energy or spin–orbit coupling. The learned potential PET-OMat-S 1.0 proposed starting structures, and gives none of the values. r²SCAN relaxed them with quicker settings: a 2×2×2 k-mesh, a smearing of 0.2 eV, coarser grids, larger cores for a host's late metals, and plane waves that fade out around 390 eV. r²SCAN's energies are single points at those structures, on a 6×6×6 mesh (interpolated from a coarser one) with that cutoff at 510 eV and a search for lower electronic and magnetic states, and are extrapolated from a smearing of 0.1 eV to none. PBEsol, RPBE and optB86b-vdW gave single points on the coarse mesh, with spin only where r²SCAN has moments and with those structures stretched to each one's own lattice, and take r²SCAN's correction for the mesh.", "definitions": "A solution energy is that of putting one guest atom in the crystal, and is positive where that costs energy. The guest comes from body-centred cubic Mo. A removed host atom goes to a reservoir at either of two limits. Each is where the host meets that pure element (body-centred cubic Nb; N₂ gas) or, if that comes first, where the other element's vacancies cost nothing. Each method has its own limits, which are named as in r²SCAN. These are outer bounds, which ignore antisites, the host's other compounds and any that the guest would form. A relaxation volume is by how much the defect would swell the crystal at a fixed shape (which the bulk modulus also assumes), from the cell's pressure. The strain energy is roughly what that swelling would take off the solution energy, and hasn't been taken off. A route's highest saddle includes the making of any vacancy, and so is its activation energy in equilibrium, along its easiest direction. Routes and sites that aren't listed aren't compared, and may be lower.", "known_errors": "These solution energies haven't been checked against measurements. Interstitials' barriers in compounds haven't been checked against measurements. In compounds, activation energies were on average 51% off the measured ones, and 9 of 10 were too high. That misses our mark for the values. In tests, a final mesh 1.6 times as dense moved 9 solution energies by 0.03 eV on average (0.9% of their size, and 0.06 eV at most). Cells of twice the size moved 15 solution energies by 0.05 eV on average (1.4% of their size, and 0.19 eV at most). VASP in our DFT code's place moved 9 solution energies by 0.01 eV on average (0.3% of their size, and 0.03 eV at most).", "host": {"name": "hexagonal NbN", "structure": "WC type", "space_group": "P-6m2 (187)", "r²SCAN lattice constants, Å": [2.953, 2.953, 2.876], "r²SCAN bulk modulus, GPa": 332, "supercell": "128 sites, at least 11.5 Å from their images", "formation energy, eV per atom": {"r²SCAN": -1.33, "PBEsol": -1.33, "RPBE": -0.95, "optB86b-vdW": -1.34}, "r²SCAN mean Bader charges, e": {"Nb": 1.59, "N": -1.59}, "r²SCAN chemical potentials, in eV from the pure elements'": {"Nb-rich": {"Nb": 0.0, "N": -2.66}, "N-rich": {"Nb": -2.66, "N": 0.0}}}, "sites": {"on the Nb site": {"solution energy, eV": {"against pure Nb": {"r²SCAN": 1.32, "PBEsol": 1.24, "RPBE": 1.23, "optB86b-vdW": 1.25}, "Nb-rich": {"r²SCAN": 1.32, "PBEsol": 1.24, "RPBE": 1.23, "optB86b-vdW": 1.25}, "N-rich": {"r²SCAN": -1.34, "PBEsol": -1.43, "RPBE": -0.68, "optB86b-vdW": -1.42}}, "agreement": "r²SCAN, PBEsol, RPBE and optB86b-vdW put its value against pure Nb from 1.23 to 1.32 eV, a spread of 7% of r²SCAN's value.", "in r²SCAN": {"guest's nearest atoms' distances, Å": {"N": [2.21, 2.21, 2.21, 2.21, 2.21, 2.21], "Nb": [2.87, 2.87]}, "guest's Bader charge, e": 1.22, "guest's Bader volume, Å³": 12.4, "guest's moment, μB": 0.0, "relaxation volume, Å³": -1.7, "those distances in the perfect crystal, Å": {"N": [2.23, 2.23, 2.23, 2.23, 2.23, 2.23], "Nb": [2.88, 2.88]}, "guest's distance from the site, Å": 0.0, "largest move of a host atom, Å": 0.02, "strain energy of the fixed cell, eV": 0.0, "atoms around the guest (x y z from it, Å)": "N 1.47 -0.85 1.42; N -1.47 -0.85 1.42; N 1.47 -0.85 -1.42; N 0.00 1.69 1.42; N 0.00 1.69 -1.42; N -1.47 -0.85 -1.42; Nb 0.00 0.00 2.87; Nb 0.00 0.00 -2.87; Nb -1.47 2.55 0.00; Nb 1.47 -2.55 0.00; Nb 2.94 0.00 0.00; Nb 1.47 2.55 0.00; Nb -2.94 0.00 0.00; Nb -1.48 -2.55 0.00"}}, "added, as an interstitial": {"solution energy, eV": {"r²SCAN": 12.02, "PBEsol": 11.79, "RPBE": 11.05, "optB86b-vdW": 11.69}, "agreement": "r²SCAN, PBEsol, RPBE and optB86b-vdW put it from 11.05 to 12.02 eV, a spread of 8% of r²SCAN's value.", "in r²SCAN": {"form": "The guest lies off the sites, 1.0 Å from the nearest. Empty or shared sites: Nb (1.0 Å from the guest), Nb (3.8 Å from the guest). An atom of Nb (2.4 Å from the guest) lies off the sites, 2.0 Å from an atom of N. An atom of Nb (4.8 Å from the guest) lies off the sites, 1.94 Å from an atom of N.", "guest's nearest atoms' distances, Å": {"N": [1.9, 2.1, 2.11], "Nb": [2.26, 2.37]}, "guest's Bader charge, e": 0.63, "guest's Bader volume, Å³": 13.7, "guest's moment, μB": 0.0, "relaxation volume, Å³": 28.6, "atoms around the guest (x y z from it, Å)": "N 0.00 1.86 0.39; N -1.56 -1.28 0.60; N 1.57 -1.28 0.58; Nb 0.02 -0.69 2.15; Nb -0.01 -0.30 -2.35; Nb -1.49 2.35 -1.00; Nb 1.50 2.35 -1.00; N 0.00 1.72 -2.42; Nb -2.95 -0.32 -0.91; Nb 2.94 -0.32 -0.94; N 1.72 -1.31 -2.38; N -1.75 -1.33 -2.36; Nb -1.46 2.27 1.89; Nb 1.48 2.27 1.88; N -2.95 1.41 0.49; N 2.96 1.42 0.47; Nb 1.49 -2.87 -0.94; Nb -1.50 -2.87 -0.92", "strain energy of the fixed cell, eV": 0.61}}}, "compared": {"Nb-rich": {"lowest of these sites": {"r²SCAN": "Nb site", "PBEsol": "Nb site", "RPBE": "Nb site", "optB86b-vdW": "Nb site"}, "each route's highest saddle over the guest on its lowest site, eV": {"as an interstitial": {"r²SCAN": 12.38, "PBEsol": 12.25, "RPBE": 11.62, "optB86b-vdW": 12.06}, "by Nb vacancies": {"r²SCAN": 6.86, "PBEsol": 6.88, "RPBE": 6.09, "optB86b-vdW": 6.85}}, "lowest of these routes": {"r²SCAN": "by Nb vacancies", "PBEsol": "by Nb vacancies", "RPBE": "by Nb vacancies", "optB86b-vdW": "by Nb vacancies"}}, "N-rich": {"lowest of these sites": {"r²SCAN": "Nb site", "PBEsol": "Nb site", "RPBE": "Nb site", "optB86b-vdW": "Nb site"}, "each route's highest saddle over the guest on its lowest site, eV": {"as an interstitial": {"r²SCAN": 15.03, "PBEsol": 14.91, "RPBE": 13.53, "optB86b-vdW": 14.73}, "by Nb vacancies": {"r²SCAN": 4.2, "PBEsol": 4.22, "RPBE": 4.18, "optB86b-vdW": 4.18}}, "lowest of these routes": {"r²SCAN": "by Nb vacancies", "PBEsol": "by Nb vacancies", "RPBE": "by Nb vacancies", "optB86b-vdW": "by Nb vacancies"}}}, "run_times": ["r²SCAN relaxation of the perfect supercell, in our DFT code (128 atoms): 78 s on 16 vCPUs (AMD EPYC).", "r²SCAN single points at the full cutoff, on the fine mesh with a search for lower electronic states, and on the coarse mesh, in our DFT code, 6 runs (128 to 129 atoms): 542 to 1,118 s each on 16 vCPUs (AMD EPYC).", "single points in PBEsol, RPBE, optB86b-vdW, in our DFT code, 3 runs (128 to 129 atoms): 111 to 2,144 s each on 8 vCPUs (AMD EPYC, Intel Xeon).", "relaxations of a reference crystal or molecule in each functional, in our DFT code, 8 runs (1 to 2 atoms): 6 to 19 s each on 8 vCPUs (AMD EPYC).", "a search for single sites' forms with the learned potential PET-OMat-S 1.0, which only proposes structures (128 atoms): 87 s on 4 vCPUs (AMD EPYC).", "r²SCAN relaxations of one site, in our DFT code (128 atoms): 239 s on 8 vCPUs (AMD EPYC).", "a search for forms and paths with the learned potential PET-OMat-S 1.0, which only proposes structures (129 atoms): 2,509 s on 8 vCPUs (AMD EPYC).", "a stretch of the search for the lowest path, which is many r²SCAN relaxations and elastic bands, in our DFT code, 4 runs (129 atoms): 2,481 to 3,215 s each on 16 vCPUs (AMD EPYC, Intel Xeon).", "single points in HSE06, in our DFT code (129 atoms): 52 s on one H200."]}